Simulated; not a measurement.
{"formula": "Cr2P3", "space_group": "C2/m", "property": "orbital make-up of the electronic states", "method": {"name": "r²SCAN, with Löwdin's projections of the states", "program": "our DFT code", "known_error": "In our tests on 61 crystals, our DFT code and VASP agreed within 0.05 eV on a centre and 1 point on a share nine times in ten, but another choice of orbitals often changes a share by 10 to 60% of itself, and typically moves a centre by 0.1 eV, or by 0.3 for an early metal's d and 0.7 for a metal's p."}, "notes": ["Our DFT code projects the states on free atoms' orbitals, made orthogonal by Löwdin's method, and our own script averages over energy, so counts and shares are approximate.", "A shell's centre is the mean energy of the middle 80% of its filled states, over all its element's atoms, and its marks are the means around their 10% and 90% points. Its count includes its share of the bonds, so a formally empty shell has one too.", "Energies are from the Fermi level, and states are counted down to −17 eV. A shell may have gaps between its marks, so its centre is a mean and needn't be a level. Weight in a distant band can pull a mark far out, and the centre too.", "Densities of states are of both spins, and are converged to about 5%, except beside narrow peaks and in dips. Those at the Fermi level are averaged over about 0.1 eV, so beside a steep edge they take in its tail.", "The rest of the states lies in shells that aren't named, such as most elements' outer s, or in no orbital, as between the atoms. Most metals' empty p shells aren't projected on, so their neighbours' counts and shares take in part of that weight.", "The remaining notes are on the crystal's structure and ground state.", "r²SCAN puts the magnetic metals Cr, Fe and Co too low in energy beside many of their compounds, so one that has been made can seem unstable, most of all where that element is among its competing phases.", "r²SCAN can give a metal moments that are too large, or that the real one lacks, and can choose the wrong order."], "caution": "The crystal's structure or ground state is in some doubt; see the notes after the results.", "structure": {"cell": {"a": 11.786, "b": 3.417, "c": 8.638, "beta": 123.06}, "sites": [["Cr", "4i", 0.1353, 0, 0.3539], ["Cr", "4i", 0.2441, 0, 0.1367], ["P", "4i", 0.1024, 0, 0.8178], ["P", "4i", 0.3799, 0, 0.4652], ["P", "4i", 0.4, 0, 0.8695]], "relaxed_in": "r²SCAN", "starting_structure": "a guess, made by putting other elements into a known structure and scaling its cell"}, "values": {"filled_shells": {"Cr 3d": {"electrons_per_atom": 5.1, "centre_eV": -2.33, "lower_mark_eV": -5.8, "upper_mark_eV": -0.8}, "P 3p": {"electrons_per_atom": 3.5, "centre_eV": -3.49, "lower_mark_eV": -6.9, "upper_mark_eV": -1.1}}, "states_at_the_fermi_level_per_eV_per_atom": 0.18, "mean_states_per_eV_per_atom_in_ranges_from_the_fermi_level": {"−1.5 to 0 eV": 0.66, "−0.3 to 0 eV": 0.26, "0 to 0.3 eV": 0.18, "0 to 1.5 eV": 0.45}, "shares_at_the_fermi_level_percent": {"Cr 3d": 54, "P 3p": 39, "the rest": 6}, "states_at_the_fermi_level_per_eV_per_atom_of_its_element": {"Cr 3d": 0.24, "P 3p": 0.12}}, "ground_state": {"method": "r²SCAN", "program": "our DFT code", "energy_above_hull_meV_per_atom": 115, "magnetic_order": "antiferromagnetic"}, "notes_on_the_results": {"notes": ["Within 1.5 eV of the Fermi level the density of states, per eV and atom and averaged over about 0.1 eV, is highest (0.96) at −1.30 eV. Within 1.5 eV of the Fermi level it is lowest (0.16) at +0.10 eV.", "The remaining notes are on the crystal's structure and ground state.", "Started from a learned potential's guess instead, DFT relaxes the crystal into another form, with space group C2/m and 13.35 Å³ per atom, which is 16 meV per atom lower, and which the energy above the hull doesn't count."]}, "run_times": {"this_property": ["Our DFT code, r²SCAN single point with density of states (20 atoms, 363 k-points, 2,400-point k-mesh for the density of states, spin-polarised): 4.7 min on 16 vCPUs (AMD EPYC)."]}}